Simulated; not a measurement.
{"formula": "MnS", "space_group": "Fm-3m", "property": "the band gap in LAK, TASK, mTASK or HLE17, semilocal stand-ins for a hybrid", "method": {"name": "a meta-GGA made for gaps, starting from the crystal as relaxed in r²SCAN", "program": "VASP 6.6.1", "settings": {"functional": "mTASK"}, "run_in": "mTASK", "in_general": "Each meta-GGA is self-consistent on the ground state's structure and magnetic order, without spin–orbit coupling. Against measured gaps, our mean signed errors for s–p semiconductors and for insulators over 4.5 eV were: TASK +0.1 and −0.5 eV, mTASK +0.4 and +0.5, LAK −0.2 and −2.4, HLE17 −0.3 and −1.7, and r²SCAN −0.6 and −2.5. All were low for oxides with empty d shells, and TASK averaged −0.7 in oxides and fluorides. VASP gives the levels, and our own scripts find the band edges. Any check in GPAW calls Libxc through a wrapper of our own for LAK and HLE17, and makes some of its PAW files afresh."}, "structure": {"cell": {"a": 5.169}, "sites": [["Mn", "4a", 0, 0, 0], ["S", "4b", 0.5, 0.5, 0.5]], "relaxed_in": "r²SCAN", "starting_structure": "a measured one from the Crystallography Open Database"}, "values": {"band_gap_in_mTASK_in_eV": 3.07, "excess_of_the_least_direct_gap_over_the_band_gap_in_mTASK_in_eV": 0.41}, "notes_on_the_results": {"notes": ["Band gap in mTASK, by VASP, on the structure and in the magnetic order that r²SCAN gave: 3.07 eV, indirect. The least direct gap is 3.48 eV. That is in the zone of the magnetic cell, which is twice as large as the crystal's primitive cell and folds its bands.", "Band gap in r²SCAN itself, by our DFT code in the ground state: 1.71 eV, indirect.", "Moments within atomic spheres in mTASK: Mn 4.52 μB (r²SCAN has 4.30)."]}, "run_times": {"this_calculation": ["VASP, mTASK ground state and band-edge search, including its r²SCAN start (4 atoms, 196 k-points, spin-polarised): 2.0 min on 16 vCPUs (Intel Xeon)."]}}